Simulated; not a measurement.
{"formula": "Cu6AuSi2", "space_group": "C2/m", "property": "optical response and colour of a metal", "method": {"name": "r²SCAN", "program": "dft", "known_error": "In our tests on 21 metals, its reflectance near 633 nm missed the measured one by 4 percentage points in the median, but by 19 to 28 in copper, TiN and AuAl₂, and in an earlier test by 38 in VN."}, "notes": ["The spectrum is that of independent particles, without local fields or spin–orbit coupling. The free electrons' damping isn't calculated, but taken as 0.1 eV. The transitions between bands are smeared by 0.1 eV, and their lifetimes, which would smooth peaks and dips, are left out.", "A reflectance is a flat surface's at normal incidence, and the colour is that of its mirror reflection in daylight. They and ε are means over polarisations. The film is free-standing and has that mean ε, and the sunlight is AM1.5G. The sphere is far smaller than the wavelength, and a value for a range is a mean over photon energy. The dip is the lowest clear local minimum from 390 to 750 nm, and its place is only rough.", "r²SCAN puts the filled d bands of Cu too high, so any transitions from them begin too low, in a true metal by some tenths of an eV.", "The lowest plasmon is taken as the first energy at which ε₁ rises through zero with an ε₂ under 2, or under 5 if that zero is sharp. The strongest peak of energy loss can lie far higher. Over 8 eV ε₁ often grazes zero, so the plasmon can be many eV wide, and another zero could have counted. Its energy hasn't been tested against measurement."], "values": {"unscreened_plasma_energy_of_free_electrons_eV": 5.94, "least_unscreened_plasma_energy_over_polarisations_eV": 5.19, "polarisation_of_plasmon_and_onset": "in the direction in which the crystal conducts best", "lowest_plasmon_eV": 15.54, "interband_onset_eV": null, "reflectance_percent": {"450 nm": 52, "550 nm": 54, "633 nm": 54, "650 nm": 55}, "permittivity_at_633_nm": {"ε1": -2.9, "ε2": 16}, "dip_in_reflectance": {"wavelength_nm": 450, "reflectance_percent": 52}, "interband_ε2": {"0.5 eV": 59, "0.75 eV": 45, "1 eV": 29, "1.25 eV": 22, "1.5 eV": 17, "2 eV": 16, "3 eV": 15, "5 eV": 6.5}, "plasmonic_quality_−ε1/ε2_at_633_nm": 0.18, "colour_CIELAB": {"L*": 78, "a*": 1, "b*": 0, "C*": 1}, "sunlight_absorbed_by_an_opaque_piece_percent": 35, "daylight_through_a_10_nm_film_percent": 26, "width_of_hyperbolic_range_eV": 0.0, "absorption_of_a_small_sphere_in_water_um2_per_um3": {"400 to 700 nm": 17, "700 to 1350 nm": 5.4}, "mean_interband_ε2_from_800_to_2500_nm": 33}, "structure": {"cell": {"a": 8.363, "b": 3.968, "c": 7.174, "beta": 100.73}, "sites": [["Cu", "4i", 0.1467, 0, 0.5706], ["Cu", "4i", 0.2939, 0, 0.9207], ["Cu", "4i", 0.4611, 0, 0.6619], ["Au", "2a", 0, 0, 0], ["Si", "4i", 0.2391, 0, 0.2717]], "relaxed_in": "r²SCAN", "starting_structure": "a calculated one from the Alexandria database"}, "ground_state": {"method": "r²SCAN", "program": "dft", "energy_above_hull_meV_per_atom": 72, "magnetic_order": "none"}, "notes_on_the_results": {"notes": ["The free electrons' plasma energy is 5.94 eV (6.4 along b, 6.2 at 27° from c and 5.2 at 16° from a). The plasmon is given for light polarised in the direction in which the crystal conducts best. With the transitions between bands, the lowest plasmon lies at 15.54 eV, where that polarisation's ε₁ rises through zero and ε₂, with the free electrons' part, is 1.2.", "For light polarised in the direction in which the crystal conducts best, the ε₂ of the transitions between bands is already over 1 at 0.3 eV, the lowest energy that is looked at, so no onset is given. A clear window, in which it stays under 1 just above the plasmon, is looked for only where the plasmon lies under 5 eV.", "At 633 nm, depending on the polarisation, the reflectance runs from 52 to 56%, a contrast of 3 points by the unrounded values.", "The absorption of a small sphere of it in water has no strong, clear peak between 0.5 and 5 eV, but rises to 75 μm² per μm³ by 5 eV. The sphere's plasmon needs ε₁ near −3.5 and a small ε₂."]}, "run_times": {"this_property": ["r²SCAN single point with independent-particle optics (9 atoms, 576 k-points, 144-point k-mesh for the optics, 110 bands, k·p interpolation between the k-points): 1.8 min on 4 vCPUs (AMD EPYC)."]}}